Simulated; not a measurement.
{"formula": "AgZnInF6", "space_group": "P-31c", "property": "electronic permittivity and Born charges", "method": {"name": "HSE06 perturbation theory, with the ions held, on the structure from r²SCAN", "program": "dft", "known_error": "In our tests of HSE06 on 19 crystals without moments, the electronic permittivity was typically 2% from the measured one, and at worst 35% too low."}, "notes": ["The indices and the reflectance, at normal incidence, hold well below the gap and above the vibrations, and the polarisability is by Clausius and Mossotti's relation. A single permittivity is a mean over directions, and the single index and the reflectance follow from the mean electronic permittivity. The principal indices are listed lowest first, and the birefringence is their spread.", "Tensors have x along a and y in the plane of a and b, and a Born tensor is that of the atom at its site's listed position, with a row for each direction of the field.", "The structure's stability wasn't tested in HSE06.", "The remaining notes are on the crystal's structure and ground state.", "r²SCAN puts Cu's and Ag's filled d levels too high, so such a compound's gap is typically 1 to 2 eV too narrow, and can close."], "values": {"electronic_permittivity": 2.28, "refractive_index": 1.51, "principal_refractive_indices": [1.481, 1.522, 1.522], "birefringence": 0.041, "reflectance_below_the_gap": 0.041, "electronic_polarisability_Å3_per_formula_unit": 9.35, "electronic_permittivity_tensor": [[2.32, 0, 0], [0, 2.32, 0], [0, 0, 2.19]], "born_charges_e": [{"site": "Ag", "mean": 1.38, "tensor": [[1.36, -0.03, 0], [0.03, 1.36, 0], [0, 0, 1.42]]}, {"site": "Zn", "mean": 2.21, "tensor": [[2.38, 0, 0], [0, 2.38, 0], [0, 0, 1.85]]}, {"site": "In", "mean": 3.1, "tensor": [[3.29, 0, 0], [0, 3.29, 0], [0, 0, 2.71]]}, {"site": "F", "mean": -1.11, "tensor": [[-1.27, -0.12, 0.18], [-0.1, -1.07, -0.27], [0.21, -0.26, -1.0]]}]}, "structure": {"cell": {"a": 5.514, "c": 9.975}, "sites": [["Ag", "2b", 0, 0, 0], ["Zn", "2c", "1/3", "2/3", 0.25], ["In", "2d", "2/3", "1/3", 0.25], ["F", "12i", 0.0069, 0.3722, 0.1404]], "relaxed_in": "r²SCAN", "starting_structure": "a calculated one from the Alexandria database"}, "ground_state": {"method": "r²SCAN", "program": "dft", "energy_above_hull_meV_per_atom": 37, "magnetic_order": "none"}, "run_times": {"this_property": ["HSE06 single point (18 atoms, 32 k-points): 19 s on 16 vCPUs (AMD EPYC).", "HSE06 DFPT permittivity and Born charges with their ground state (18 atoms, 32 k-points, further k-points of its own for the field's response): 60 s on 32 vCPUs (AMD EPYC).", "Together these used 37 vCPU-minutes."]}}